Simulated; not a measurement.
{"formula": "Ca3La2Pt4", "space_group": "P2_1/c", "property": "relaxed structure and formation energy", "method": {"name": "r²SCAN", "program": "our DFT code", "known_error": "On alloys and other crystals with few anions or none in our tests, it missed measured formation enthalpies by 0.05 eV per atom and volumes by 1.5% on average. Its competing phases and elements may have used any of our builds. Put on one zero, their energies agreed within 0.13 meV per atom in nine of ten, but about one magnetic run in fifty ended in another state."}, "notes": ["A learned potential took the relaxation's first steps, and DFT finished it. No distortion of lower symmetry was looked for, except any that an order of spins or orbitals brings, so the crystal may be unstable against one.", "The values with spin–orbit coupling rest on a further run, with no atom moved. All the others leave it out. In our tests on six compounds, our DFT code and VASP differed by 0.01 eV per atom on average in the coupling's effect on the formation energy.", "The hull is built from a list of measured and predicted phases of these elements, in the same method. Most of those were relaxed by a learned potential and then loosely by DFT, which in a few left the potential's cell as it was.", "In our tests the cohesive energies of 22 transition metals missed by 0.4 eV per atom on average, and a compound carries its elements' errors in proportion.", "The states at the Fermi level are averaged over about 0.1 eV.", "A label such as Ca1 counts that element's sites, in the structure's order.", "The formation energy is relative to fcc Ca, double hcp La and fcc Pt.", "Our list of phases has no other structure of this formula, so none was compared."], "values": {"formation_energy_eV_per_atom": -1.076, "energy_above_hull_meV_per_atom": 0, "cohesive_energy_eV_per_atom": 5.17, "band_gap_eV": 0.0, "states_at_fermi_level_per_eV_per_atom": 0.35, "unenhanced_sommerfeld_coefficient_mJ_per_K2_per_mol_of_atoms": 0.82, "density_g_per_cm3": 8.85, "volume_Å3_per_atom": 24.57, "magnetic_order": "none", "formation_energy_with_spin_orbit_eV_per_atom": -1.031, "band_gap_with_spin_orbit_eV": 0.0, "states_at_fermi_level_with_spin_orbit_per_eV_per_atom": 0.39, "dimensions_of_bonding": 3, "is_polar": false, "nearest_neighbours_Å": {"Pt–Pt": 2.76, "Ca–Pt": 2.92, "La–Pt": 3.0}, "neighbours": {"Ca1": "6 Pt (2 at 3.04, 2 at 3.06 and 2 at 3.17 Å), 4 Ca (2 at 3.39 and 2 at 3.40 Å) and 4 La (2 at 3.63 and 2 at 3.66 Å)", "Ca2": "6 Pt at 2.92 to 3.10 Å, 2 Ca at 3.39 and 3.40 Å and 1 La at 3.71 Å", "La": "7 Pt at 3.00 to 3.54 Å, 4 Ca at 3.63 to 3.87 Å and 2 La at 3.92 Å", "Pt1": "1 Pt at 2.76 Å, 5 Ca at 2.96 to 3.06 Å and 3 La (1 at 3.00, 1 at 3.08 and 1 at 3.54 Å)", "Pt2": "4 Ca at 2.92 to 3.17 Å, 1 Pt at 2.93 Å and 4 La at 3.02 to 3.43 Å"}, "lowest_mixture_of_other_formulas": [{"formula": "Ca3Pt2", "space_group": "R-3", "share_of_atoms": 0.556, "formation_energy_eV_per_atom": -0.911, "structure_is_from": "the Materials Project"}, {"formula": "LaPt", "space_group": "Cmcm", "share_of_atoms": 0.444, "formation_energy_eV_per_atom": -1.273, "structure_is_from": "the Materials Project"}], "energy_above_that_mixture_meV_per_atom": -4}, "structure": {"cell": {"a": 7.871, "b": 7.857, "c": 7.542, "beta": 108.54}, "sites": [["Ca", "2a", 0, 0, 0], ["Ca", "4e", 0.2488, 0.177, 0.7552], ["La", "4e", 0.3083, 0.683, 0.9288], ["Pt", "4e", 0.027, 0.6309, 0.1284], ["Pt", "4e", 0.4233, 0.0257, 0.1512]], "relaxed_in": "r²SCAN", "before_relaxation": {"source": "a calculated one from the Alexandria database", "space_group": "P2_1/c", "cell": {"a": 7.933, "b": 7.899, "c": 7.546, "beta": 108.94}, "sites": [["Ca", "2a", 0, 0, 0], ["Ca", "4e", 0.2483, 0.176, 0.7566], ["La", "4e", 0.3101, 0.6833, 0.9334], ["Pt", "4e", 0.029, 0.6331, 0.1295], ["Pt", "4e", 0.4248, 0.0267, 0.1566]]}}, "notes_on_the_results": {"notes": ["The relaxed crystal is itself among the listed phases, one from Alexandria.", "No lower state came from starting with parallel or opposed spins."]}, "run_times": {"relaxation_and_ground_state": ["The learned potential PET-MAD, first guess at the structure, which DFT may not use (18 atoms): 19 s on 4 vCPUs (Intel Xeon).", "Our DFT code, r²SCAN single point (18 atoms, 3×3×3 k-mesh, spin-polarised): 24 s on 4 vCPUs (AMD EPYC).", "Our DFT code, r²SCAN single point, 11 runs: from 8 s (18 atoms, 72 k-points, light settings) to 46 s (36 atoms, 40 k-points, spin-polarised, light settings) on 16 vCPUs, summing to 4.2 min.", "Our DFT code, r²SCAN relaxation (18 atoms, 90 k-points, 5 steps): 70 s on 16 vCPUs (AMD EPYC).", "Our DFT code, r²SCAN single point with band energies (18 atoms, 120 k-points, bands at 184 k-points): 36 s on 16 vCPUs (AMD EPYC).", "Our DFT code, r²SCAN single point with density of states (18 atoms, 40 k-points, 320-point k-mesh for the density of states): 24 s on 16 vCPUs (AMD EPYC).", "Our DFT code, r²SCAN+SOC single point with density of states (18 atoms, 40 k-points, 320-point k-mesh for the density of states): 92 s on 16 vCPUs (Intel Xeon).", "Together these used 2.1 vCPU-hours."]}}